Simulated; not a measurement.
{"formula": "RbMg2In2Cl7", "space_group": "C2/m", "property": "orbital make-up of the electronic states", "method": {"name": "r²SCAN+rVV10, with Löwdin's projections of the states", "program": "our DFT code", "known_error": "In our tests on 61 crystals, our DFT code and VASP agreed within 0.05 eV on a centre and 1 point on a share nine times in ten, but another choice of orbitals often changes a share by 10 to 60% of itself, and typically moves a centre by 0.1 eV, or by 0.3 for an early metal's d and 0.7 for a metal's p."}, "notes": ["Our DFT code projects the states on free atoms' orbitals, made orthogonal by Löwdin's method, and our own script averages over energy, so counts and shares are approximate.", "A shell's centre is the mean energy of the middle 80% of its filled states, over all its element's atoms, and its marks are the means around their 10% and 90% points. Its count includes its share of the bonds, so a formally empty shell has one too.", "Energies are from the valence-band top, and states are counted down to −17 eV. A shell may have gaps between its marks, so its centre is a mean and needn't be a level. Weight in a distant band can pull a mark far out, and the centre too.", "The shares of the highest filled and the lowest empty state are means over any states that are degenerate with them. Those within 0.3 eV can differ, since a flatter band nearby can outweigh that state.", "The rest of the states lies in shells that aren't named, such as most elements' outer s, or in no orbital, as between the atoms. Most metals' empty p shells aren't projected on, so their neighbours' counts and shares take in part of that weight.", "These states are calculated without spin–orbit coupling, which would split In 5p and Rb 4p.", "The remaining notes are on the crystal's structure and ground state.", "The gap of a halide in r²SCAN+rVV10 is typically 25 to 35% too narrow, by our tests."], "values": {"filled_shells": {"Rb 4p": {"electrons_per_atom": 6.0, "centre_eV": -9.56, "lower_mark_eV": -9.6, "upper_mark_eV": -9.5}, "In 5s": {"electrons_per_atom": 1.9, "centre_eV": -1.79, "lower_mark_eV": -4.2, "upper_mark_eV": -0.2}, "In 5p": {"electrons_per_atom": 0.7, "centre_eV": null, "lower_mark_eV": null, "upper_mark_eV": -1.2}, "Cl 3p": {"electrons_per_atom": 5.7, "centre_eV": -2.51, "lower_mark_eV": -4.2, "upper_mark_eV": -1.3}}, "shares_within_0.3_eV_of_the_valence_band_top_percent": {"In 5s": 53, "Cl 3p": 42, "In 5p": 3, "the rest": 1}, "shares_within_0.3_eV_of_the_conduction_band_bottom_percent": {"In 5p": 81, "Cl 3p": 7, "In 5s": 3, "the rest": 9}, "shares_of_the_highest_filled_state_percent": {"In 5s": 51, "Cl 3p": 45, "In 5p": 3, "the rest": 1}, "shares_of_the_lowest_empty_state_percent": {"In 5p": 81, "Cl 3p": 7, "In 5s": 2, "the rest": 9}}, "structure": {"cell": {"a": 7.014, "b": 6.988, "c": 13.034, "beta": 100.67}, "sites": [["Rb", "2a", 0, 0, 0], ["Mg", "4i", 0.4299, 0, 0.8033], ["In", "4i", 0.1838, 0, 0.3731], ["Cl", "2b", 0, 0.5, 0], ["Cl", "4i", 0.381, 0, 0.6119], ["Cl", "8j", 0.1864, 0.252, 0.8077]], "relaxed_in": "r²SCAN+rVV10", "starting_structure": "a calculated one from the Alexandria database"}, "ground_state": {"method": "r²SCAN+rVV10", "program": "our DFT code", "energy_above_hull_meV_per_atom": 26, "magnetic_order": "none"}, "notes_on_the_results": {"notes": ["Part of In 5p lies far down, among the s bands, which pull its lower mark down to −14.8 eV, and can pull its centre too, which comes out at −4.76 eV, so neither is given as a value.", "The highest energy at which Rb 4p holds most of the states is −9.49 eV, and the next band begins 3.90 eV above that."]}, "run_times": {"this_property": ["Our DFT code, r²SCAN+rVV10 single point with density of states (12 atoms, 75 k-points, 720-point k-mesh for the density of states): 46 s on 16 vCPUs (Intel Xeon)."]}}